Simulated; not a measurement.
{"formula": "ZrIrSn", "space_group": "P-62c", "property": "relaxed structure and ground state", "method": {"name": "rev-vdW-DF2", "program": "VASP 6.6.1", "in_general": "The crystal is relaxed with density functional theory in VASP, a plane-wave PAW code, using rev-vdW-DF2, a nonlocal van der Waals functional, with spin. DFT starts from a learned potential's guess (PET-MAD or PET-OMat) where that lies near the starting structure, and from the starting structure too where the guess goes far. A few collinear magnetic orders are tried wherever a moment survives, and the relaxation keeps the starting symmetry unless such an order lowers it. All this is at 0 K, for perfectly ordered crystals, without zero-point energy, spin–orbit coupling or a Hubbard U. VASP gives the energies, forces and stresses, and our own optimiser moves the atoms and the cell, with the stress corrected for the finite cutoff."}, "structure": {"cell": {"a": 7.359, "c": 7.349}, "sites": [["Zr", "6h", 0.0199, 0.4051, 0.25], ["Ir", "2b", 0, 0, 0.25], ["Ir", "4f", "1/3", "2/3", 0.5385], ["Sn", "6g", 0.729, 0, 0]], "relaxed_in": "rev-vdW-DF2", "starting_structure": "a calculated one from the Materials Project", "before_relaxation": {"space_group": "P-62c", "cell": {"a": 7.352, "c": 7.406}, "sites": [["Zr", "6h", 0.0189, 0.4045, 0.25], ["Ir", "2b", 0, 0, 0.25], ["Ir", "4f", "1/3", "2/3", 0.5385], ["Sn", "6g", 0.7296, 0, 0]]}}, "values": {"volume_Å3_per_atom": 19.15, "density_g_per_cm3": 11.62, "formation_energy_eV_per_atom": -0.764, "band_gap_eV": 0.0, "magnetic_order": "none"}, "notes_on_the_results": {"notes": ["Relaxed ZrIrSn: space group P-62c, 18 atoms in the primitive cell, 19.15 Å³ per atom, 11.62 g/cm³", "Neighbours: Zr has 5 Ir (2 at 2.84, 1 at 2.91 and 2 at 3.01 Å), 6 Sn (2 at 3.07, 2 at 3.10 and 2 at 3.23 Å) and 4 Zr (2 at 3.68 and 2 at 3.71 Å). Ir1 has 6 Sn at 2.71 Å and 3 Zr at 2.91 Å. Ir2 has 3 Sn at 2.73 Å, 6 Zr (3 at 2.84 and 3 at 3.01 Å) and 1 Ir at 3.11 Å. Sn has 4 Ir (2 at 2.71 and 2 at 2.73 Å) and 6 Zr (2 at 3.07, 2 at 3.10 and 2 at 3.23 Å). The shortest Sn–Sn distance is 3.45 Å.", "Formation energy: −0.764 eV per atom, from hcp Zr (space group P6_3/mmc), fcc Ir (space group Fm-3m) and grey Sn (space group Fd-3m).", "Magnetism: no moments. No lower state came from starting with parallel spins.", "Band gap (rev-vdW-DF2): none, so it is a metal. The density of states at the Fermi level, averaged over about 0.1 eV, is 0.46 per eV per atom."]}, "run_times": {"this_calculation": ["The learned potential PET-MAD, first guess at the structure, which DFT may not use (18 atoms): 11 s on 4 vCPUs (AMD EPYC).", "VASP, rev-vdW-DF2 single point, 4 runs (18 atoms): from 1.9 min (5×5×5 k-mesh, light settings) to 4.2 min (6×6×6 k-mesh) on 32 vCPUs, summing to 12 min.", "The learned potential PET-OMat, finite-difference Hessian to precondition DFT's relaxation (18 atoms): 14 s on 4 vCPUs (AMD EPYC).", "VASP, rev-vdW-DF2 relaxation (18 atoms, 4×4×4 k-mesh, 3 steps): 4.5 min on 32 vCPUs (AMD EPYC).", "VASP, rev-vdW-DF2 single point with band energies (18 atoms, 162 k-points, bands at 56 k-points): 7.0 min on 32 vCPUs (AMD EPYC).", "Together these used 13 vCPU-hours."]}}